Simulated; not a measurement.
{"formula": "Ti2TaPt", "space_group": "P4_2/mmc", "property": "relaxed structure and formation energy", "method": {"name": "r²SCAN", "program": "our DFT code", "known_error": "On alloys and other crystals with few anions or none in our tests, it missed measured formation enthalpies by 0.05 eV per atom and volumes by 1.5% on average. Its competing phases and elements may have used any of our builds. Put on one zero, their energies agreed within 0.13 meV per atom in nine of ten, but about one magnetic run in fifty ended in another state."}, "notes": ["A learned potential took the relaxation's first steps, and DFT finished it. No distortion of lower symmetry was looked for, except any that an order of spins or orbitals brings, so the crystal may be unstable against one.", "The values with spin–orbit coupling rest on a further run, with no atom moved and the spins started along c. All the others leave it out. In our tests on six compounds, our DFT code and VASP differed by 0.01 eV per atom on average in the coupling's effect on the formation energy.", "The hull is built from a list of measured and predicted phases of these elements, in the same method. Most of those were relaxed by a learned potential and then loosely by DFT, which in a few left the potential's cell as it was.", "In our tests the cohesive energies of 22 transition metals missed by 0.4 eV per atom on average, and a compound carries its elements' errors in proportion.", "The states at the Fermi level are averaged over about 0.1 eV.", "The formation energy is relative to ω-Ti (lower in r²SCAN than its usual form), bcc Ta and fcc Pt."], "caution": "Some of these results are doubtful; see the notes after them.", "structure": {"cell": {"a": 5.05, "c": 5.125}, "sites": [["Ti", "4j", 0.2505, 0, 0], ["Ta", "2f", 0.5, 0.5, 0.25], ["Pt", "2c", 0, 0.5, 0]], "relaxed_in": "r²SCAN", "before_relaxation": {"source": "a calculated one from the Open Quantum Materials Database", "space_group": "P4_2/mmc", "cell": {"a": 5.036, "c": 5.156}, "sites": [["Ti", "4j", 0.2506, 0, 0], ["Ta", "2f", 0.5, 0.5, 0.25], ["Pt", "2c", 0, 0.5, 0]]}}, "values": {"formation_energy_eV_per_atom": -0.647, "energy_above_hull_meV_per_atom": 0, "cohesive_energy_eV_per_atom": 6.4, "band_gap_eV": 0.0, "states_at_fermi_level_per_eV_per_atom": 0.67, "unenhanced_sommerfeld_coefficient_mJ_per_K2_per_mol_of_atoms": 1.57, "density_g_per_cm3": 11.98, "volume_Å3_per_atom": 16.34, "magnetic_order": "antiferromagnetic", "kind_of_order_is_decided_in_this_method": true, "net_moment_μB_per_formula_unit": 0.0, "formation_energy_with_spin_orbit_eV_per_atom": -0.657, "band_gap_with_spin_orbit_eV": 0.0, "states_at_fermi_level_with_spin_orbit_per_eV_per_atom": 0.68, "dimensions_of_bonding": 3, "is_polar": false, "nearest_neighbours_Å": {"Ti–Ti": 2.52, "Ta–Ta": 2.56, "Ti–Pt": 2.82}, "neighbours": {"Ti": "6 Ti (1 at 2.52, 1 at 2.53 and 4 at 3.13 Å), 4 Pt (2 at 2.82 and 2 at 2.86 Å) and 4 Ta at 3.10 Å", "Ta": "2 Ta at 2.56 Å (180° apart), 4 Pt at 2.83 Å and 8 Ti at 3.10 Å", "Pt": "8 Ti (4 at 2.82 and 4 at 2.86 Å) and 4 Ta at 2.83 Å [icosahedron]"}, "lowest_mixture_of_other_formulas": [{"formula": "Ti3Ta3Pt2", "space_group": "R32", "share_of_atoms": 0.667, "formation_energy_eV_per_atom": -0.622, "structure_is_from": "OQMD"}, {"formula": "Ti3Pt", "space_group": "Pm-3n", "share_of_atoms": 0.333, "formation_energy_eV_per_atom": -0.694, "structure_is_from": "the Materials Project"}], "energy_above_that_mixture_meV_per_atom": -1}, "notes_on_the_results": {"notes": ["Another structure of this formula, one from OQMD in space group Ama2, lies 1 meV per atom above the crystal, which counts as a tie, and has nearly the same volume.", "Only some starts reach its moments, and DFT often gives such a metal moments that the real one lacks, so this one's may not be real."]}, "run_times": {"relaxation_and_ground_state": ["The learned potential PET-MAD, first guess at the structure, which DFT may not use (8 atoms): 12 s on 4 vCPUs (AMD EPYC).", "Our DFT code, r²SCAN single point, 22 runs: from 7 s (8 atoms, 250 k-points, light settings) to 45 s (16 atoms, 128 k-points, spin-polarised, light settings) on 4 vCPUs (AMD EPYC), summing to 7.2 min.", "Our DFT code, r²SCAN single point, 3 runs (spin-polarised): from 16 s (16 atoms, 128 k-points, light settings) to 28 s (16 atoms, 350 k-points) on 16 vCPUs (AMD EPYC), summing to 61 s.", "Our DFT code, r²SCAN relaxation (8 atoms, 288 k-points, 6 steps): 15 s on 4 vCPUs (AMD EPYC).", "Our DFT code, r²SCAN relaxation (16 atoms, 144 k-points, spin-polarised, 5 steps): 29 s on 16 vCPUs (AMD EPYC).", "Our DFT code, r²SCAN single point with band energies (16 atoms, 350 k-points, bands at 108 k-points, spin-polarised): 41 s on 16 vCPUs (AMD EPYC).", "Our DFT code, r²SCAN single point with density of states (16 atoms, 64 k-points, 512-point k-mesh for the density of states, spin-polarised): 16 s on 16 vCPUs (AMD EPYC).", "Our DFT code, r²SCAN+SOC single point with density of states (16 atoms, 64 k-points, 512-point k-mesh for the density of states): 66 s on 16 vCPUs (AMD EPYC).", "Together these used 87 vCPU-minutes."]}}